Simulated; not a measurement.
{"formula": "CaNiAgGe2", "space_group": "I-4m2", "property": "electric field gradients and quadrupole couplings", "method": {"name": "r²SCAN", "program": "our DFT code", "known_error": "In our tests on 74 crystals, 83 quadrupole couplings of various elements lay typically 10% from the measured ones, and within 25% four times in five, though small ones can be far off."}, "notes": ["The gradients are for atoms at rest. Vzz is the tensor's principal value of largest size. A coupling is the size of eQVzz/h, for the isotope's tabulated quadrupole moment Q (Stone, IAEA, INDC(NDS)-0833, 2021).", "The gradient at Ni is less sure than the known error says. In our repeats of gradients over 0.3 × 10²¹ V/m² that passed our other checks, our DFT code's and VASP's sizes differed by over a quarter at 17 of 48 sites of Ni and 12 of 44 of Ir, against 4% of all others."], "caution": "Some of these results are doubtful; see the notes after them.", "structure": {"cell": {"a": 4.225, "c": 10.275}, "sites": [["Ca", "2a", 0, 0, 0], ["Ni", "2c", 0, 0.5, 0.25], ["Ag", "2d", 0, 0.5, 0.75], ["Ge", "4e", 0, 0, 0.3792]], "relaxed_in": "r²SCAN", "starting_structure": "a calculated one from the Open Quantum Materials Database"}, "values": {"sites": {"Ca": {"Vzz_1e21_V_per_m2": 0.02}, "Ni": {"Vzz_1e21_V_per_m2": 0.31, "asymmetry": 0.0, "isotope": "61Ni", "quadrupole_coupling_size_MHz": 1.22, "highest_NQR_line_MHz": 0.611}, "Ag": {"Vzz_1e21_V_per_m2": 2.19, "asymmetry": 0.0}, "Ge": {"Vzz_1e21_V_per_m2": 4.87, "asymmetry": 0.58, "isotope": "73Ge", "quadrupole_coupling_size_MHz": 23.1, "highest_NQR_line_MHz": 3.74}}}, "ground_state": {"method": "r²SCAN", "program": "our DFT code", "energy_above_hull_meV_per_atom": 114, "magnetic_order": "none"}, "notes_on_the_results": {"notes": ["At Ni, Ag and Ge, a coarser mesh of k-points may change the gradient by up to a quarter, or by 0.04 × 10²¹ V/m² where it is small.", "At Ca the asymmetry comes out as 0.00, with Vzz along c, and 43Ca's coupling and highest NQR line as 0.021 and 0.005 MHz. Only Vzz is given as a value, and it shows only that the gradient is near zero, since in a metal so small a one may be mostly the k-mesh's noise."]}, "run_times": {"this_property": ["Our DFT code, r²SCAN single point with electric field gradients, 2 runs (5 atoms): 25 s (2,025 k-points) and 46 s (4,608 k-points) on 4 vCPUs (AMD EPYC)."]}}